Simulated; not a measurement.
{"material": "amorphous Hf₀.₇Ca₀.₃O₁.₇ on GaN", "family": "amorphous insulators on GaN and silicon carbide", "design": {"channel": "GaN", "host": "Hf", "guest": "Ca", "share": 0.3, "nitrogen": 0}, "what": "one cell of amorphous Hf₀.₇Ca₀.₃O₁.₇", "formula": "Ca11Hf26O63", "method": "Quenched from the melt with the learned potential PET-MAD, which also gave the vibrations, and relaxed with its cell in r²SCAN (our DFT code). The gap with vibrations is from one snapshot, so its difference from the gap at rest is noisy. A gap is at Γ. It passes over one filled level for every 20 anions, and up to as many empty ones that are spread over fewer than ten atoms. The optical permittivity is from r²SCAN in VASP.", "check_against_measurements": {"summary": "Barriers for holes were compared with 18 photoemission values from three groups, mostly of simple oxides on GaN. A change of insulator within one group's values was 0.63 eV off, against 1.03 eV for predicting no change, but among the metal oxides alone it was hardly better than predicting no change. Barriers for electrons failed the same check (1.6 eV off, no better than no change), and oxynitrides, the interface's own dipole and the other properties are unchecked.", "properties": {"barrier for holes": {"bar": "missed, with an error in a change of 0.63 eV, where 0.5 was allowed and predicting no change gives 1.03", "least_change_taken_as_resolved": "0.65 eV"}}, "failed": {"barrier for electrons": "an error in a change of 1.63 eV, against a bar of 0.50 and 1.60 for predicting no change"}}, "known_limit": "Against 12 measured cases on GaN and SiC, ten of this method's conduction edges were within about 0.8 eV, as often high as low. MgO's was about 3 eV too low, and that of an oxide of Al and Ti 1.5 eV too high. So a change in the barrier for electrons between insulators was no better than predicting none.", "caveats": ["By our own rule, a cell is partly crystallised if its cations' strongest Bragg peak is over half a perfect crystal's. Glassy ones have 0.15 to 0.4 of it, and some lie between.", "The hybrid's gaps of these glasses can miss those of real films by about 2 eV either way. Silica's is 9.9 eV against a measured 8.9 (Afanas'ev and Stesmans, 2000), and MgO's barriers on GaN are 2.3 eV for holes and 0.1 for electrons, against a measured 1.2 and 2.8 (Supardan and colleagues, 2019)."], "quench_ps": 13.8, "partly_crystallised": false, "density_g_cm3": 6.757, "optical_permittivity_zz": 3.527, "gap_ev": {"r2scan": 4.032, "hse06": 5.037, "dielectric_dependent_pbe0": 6.075, "dielectric_dependent_pbe0_with_vibrations": 5.654}, "cations": {"Ca": {"anions_around": 5.727, "median_bond_angstrom": 2.358}, "Hf": {"anions_around": 5.808, "median_bond_angstrom": 2.079}}, "largest_force_left_ev_angstrom": 0.017, "structure_from_learned_potential": {"lattice_angstrom": [[11.439, 0.0, 0.0], [0.0, 11.439, 0.0], [0.0, 0.0, 11.439]], "sites_fractional": [["Ca", 0.1942, 0.4339, 0.6612], ["Ca", 0.4763, 0.6503, 0.6698], ["Ca", 0.0918, 0.9274, 0.3621], ["Hf", 0.9385, 0.9824, 0.5758], ["Hf", 0.4875, 0.84, 0.9535], ["O", 0.1548, 0.5146, 0.8553], ["O", 0.5389, 0.4815, 0.7997], ["Hf", 0.3834, 0.8983, 0.4934], ["O", 0.0168, 0.797, 0.5125], ["O", 0.3348, 0.4808, 0.9956], ["O", 0.4486, 0.3095, 0.437], ["O", 0.8577, 0.1349, 0.5241], ["O", 0.8701, 0.14, 0.9437], ["Ca", 0.9249, 0.2015, 0.1278], ["O", 0.9597, 0.1181, 0.7279], ["O", 0.6526, 0.0469, 0.502], ["O", 0.8583, 0.2501, 0.3349], ["O", 0.845, 0.674, 0.7503], ["Hf", 0.51, 0.4935, 0.967], ["O", 0.8894, 0.4561, 0.8385], ["Hf", 0.4228, 0.1675, 0.0179], ["O", 0.562, 0.7989, 0.807], ["Ca", 0.7411, 0.7241, 0.9081], ["O", 0.5995, 0.4889, 0.5744], ["Hf", 0.3931, 0.1559, 0.7408], ["O", 0.4623, 0.6038, 0.3538], ["Hf", 0.6455, 0.3728, 0.7043], ["Hf", 0.6834, 0.1255, 0.9104], ["O", 0.3011, 0.5852, 0.603], ["O", 0.119, 0.7318, 0.8633], ["O", 0.89, 0.4568, 0.4331], ["O", 0.2471, 0.1485, 0.0458], ["O", 0.6817, 0.5404, 0.0016], ["O", 0.712, 0.2843, 0.851], ["O", 0.7459, 0.9994, 0.8125], ["Hf", 0.7775, 0.0732, 0.3712], ["Hf", 0.8056, 0.4134, 0.2908], ["O", 0.841, 0.0487, 0.1967], ["O", 0.2869, 0.2495, 0.642], ["O", 0.0716, 0.3007, 0.5567], ["Hf", 0.5157, 0.1538, 0.4886], ["O", 0.0872, 0.9667, 0.9408], ["O", 0.4091, 0.0514, 0.3924], ["O", 0.9753, 0.3385, 0.999], ["O", 0.8958, 0.514, 0.1876], ["Hf", 0.1821, 0.8831, 0.7819], ["Hf", 0.5174, 0.4622, 0.425], ["Hf", 0.5013, 0.0045, 0.2452], ["O", 0.6157, 0.1585, 0.3228], ["O", 0.44, 0.0344, 0.6117], ["Hf", 0.1739, 0.6903, 0.5356], ["O", 0.6282, 0.1182, 0.0765], ["O", 0.2411, 0.0559, 0.7651], ["Ca", 0.9566, 0.6435, 0.331], ["O", 0.3636, 0.259, 0.8785], ["O", 0.5459, 0.2384, 0.6591], ["O", 0.4164, 0.9787, 0.0797], ["O", 0.2726, 0.8267, 0.6467], ["O", 0.3022, 0.8541, 0.9221], ["Hf", 0.9228, 0.9867, 0.8609], ["Hf", 0.8479, 0.4747, 0.019], ["Hf", 0.7801, 0.8956, 0.1461], ["O", 0.0119, 0.9003, 0.7309], ["O", 0.6316, 0.8372, 0.0511], ["O", 0.7662, 0.3287, 0.1281], ["O", 0.4434, 0.8536, 0.3115], ["Ca", 0.0263, 0.7772, 0.0627], ["Hf", 0.8757, 0.7152, 0.583], ["Hf", 0.1323, 0.1649, 0.6596], ["Hf", 0.603, 0.2659, 0.1825], ["O", 0.63, 0.4128, 0.2981], ["O", 0.0899, 0.2882, 0.7905], ["O", 0.1947, 0.671, 0.1005], ["O", 0.1533, 0.9116, 0.1786], ["O", 0.9214, 0.6291, 0.9774], ["O", 0.9034, 0.9592, 0.4037], ["O", 0.0417, 0.6033, 0.6375], ["O", 0.5091, 0.0768, 0.8748], ["O", 0.1039, 0.0406, 0.5383], ["Hf", 0.2568, 0.6349, 0.9527], ["Ca", 0.6253, 0.9307, 0.6634], ["Ca", 0.1914, 0.3414, 0.9533], ["Hf", 0.9978, 0.6001, 0.8133], ["O", 0.4433, 0.1809, 0.1915], ["O", 0.8624, 0.8776, 0.9843], ["O", 0.8156, 0.3375, 0.6571], ["O", 0.6638, 0.9317, 0.2825], ["O", 0.2451, 0.8201, 0.4253], ["O", 0.7856, 0.6709, 0.4461], ["Hf", 0.9095, 0.3026, 0.5148], ["Ca", 0.6103, 0.7519, 0.3782], ["O", 0.1462, 0.6182, 0.3845], ["Ca", 0.3002, 0.6961, 0.2751], ["O", 0.4425, 0.6706, 0.972], ["Hf", 0.9204, 0.2814, 0.8301], ["Hf", 0.2286, 0.9764, 0.0459], ["O", 0.5203, 0.331, 0.0397], ["O", 0.5148, 0.8005, 0.5442], ["O", 0.8887, 0.7834, 0.2072], ["O", 0.8055, 0.8699, 0.6111]]}, "structure_after_r2scan": {"lattice_angstrom": [[11.134, 0.056, 0.005], [0.056, 11.48, 0.008], [0.005, 0.008, 11.709]], "sites_fractional": [["Ca", 0.1968, 0.4332, 0.6604], ["Ca", 0.4775, 0.6527, 0.6711], ["Ca", 0.0933, 0.931, 0.3634], ["Hf", 0.9375, 0.9834, 0.5757], ["Hf", 0.4882, 0.8466, 0.9473], ["O", 0.1608, 0.5157, 0.8512], ["O", 0.5399, 0.4792, 0.8001], ["Hf", 0.3819, 0.9005, 0.4961], ["O", 0.0172, 0.8013, 0.5202], ["O", 0.3335, 0.4826, 0.0011], ["O", 0.4518, 0.3146, 0.4375], ["O", 0.8543, 0.1362, 0.522], ["O", 0.8713, 0.1377, 0.9412], ["Ca", 0.9349, 0.1921, 0.1198], ["O", 0.9585, 0.1177, 0.7273], ["O", 0.6481, 0.0444, 0.4954], ["O", 0.8697, 0.2432, 0.3332], ["O", 0.8438, 0.679, 0.7551], ["Hf", 0.5112, 0.4909, 0.9643], ["O", 0.8867, 0.4563, 0.8406], ["Hf", 0.4209, 0.1666, 0.0194], ["O", 0.5637, 0.8025, 0.8053], ["Ca", 0.7409, 0.7221, 0.9125], ["O", 0.6014, 0.4863, 0.5763], ["Hf", 0.3957, 0.1537, 0.7438], ["O", 0.467, 0.605, 0.3549], ["Hf", 0.6446, 0.3708, 0.7033], ["Hf", 0.6834, 0.1245, 0.913], ["O", 0.3051, 0.5832, 0.5977], ["O", 0.1193, 0.7323, 0.8645], ["O", 0.8844, 0.4539, 0.4285], ["O", 0.2399, 0.1485, 0.0416], ["O", 0.6826, 0.5374, 0.0044], ["O", 0.709, 0.2797, 0.8472], ["O", 0.742, 0.9991, 0.8142], ["Hf", 0.7788, 0.0736, 0.3678], ["Hf", 0.8151, 0.4025, 0.2834], ["O", 0.8447, 0.047, 0.1971], ["O", 0.2912, 0.2486, 0.6444], ["O", 0.0738, 0.2997, 0.5534], ["Hf", 0.5102, 0.1548, 0.4894], ["O", 0.0869, 0.9663, 0.9374], ["O", 0.3997, 0.0551, 0.396], ["O", 0.9786, 0.3342, 0.9938], ["O", 0.9044, 0.5091, 0.1858], ["Hf", 0.1842, 0.8828, 0.7831], ["Hf", 0.5248, 0.4646, 0.4259], ["Hf", 0.4941, 0.0086, 0.2496], ["O", 0.6112, 0.1585, 0.3203], ["O", 0.4376, 0.0347, 0.6123], ["Hf", 0.1739, 0.6901, 0.536], ["O", 0.625, 0.119, 0.0756], ["O", 0.2403, 0.0556, 0.7636], ["Ca", 0.948, 0.6414, 0.3336], ["O", 0.3677, 0.2578, 0.8788], ["O", 0.5474, 0.2347, 0.6584], ["O", 0.4129, 0.9792, 0.0857], ["O", 0.2737, 0.8241, 0.6483], ["O", 0.3024, 0.859, 0.9235], ["Hf", 0.9216, 0.9841, 0.8587], ["Hf", 0.8534, 0.4722, 0.0203], ["Hf", 0.7771, 0.8972, 0.1441], ["O", 0.0125, 0.901, 0.7301], ["O", 0.6294, 0.8372, 0.049], ["O", 0.7708, 0.3221, 0.1267], ["O", 0.4404, 0.8577, 0.3175], ["Ca", 0.0241, 0.7756, 0.0644], ["Hf", 0.8764, 0.7173, 0.5897], ["Hf", 0.1322, 0.165, 0.6581], ["Hf", 0.6002, 0.2664, 0.1827], ["O", 0.6356, 0.4094, 0.298], ["O", 0.0896, 0.2922, 0.7836], ["O", 0.2024, 0.6806, 0.1005], ["O", 0.1415, 0.9217, 0.1781], ["O", 0.9256, 0.6261, 0.9778], ["O", 0.902, 0.9568, 0.4064], ["O", 0.0412, 0.6046, 0.64], ["O", 0.5045, 0.0664, 0.8799], ["O", 0.1072, 0.0413, 0.5385], ["Hf", 0.26, 0.637, 0.9544], ["Ca", 0.6235, 0.9335, 0.6637], ["Ca", 0.1909, 0.3433, 0.9475], ["Hf", 0.9985, 0.5993, 0.8142], ["O", 0.4361, 0.1835, 0.19], ["O", 0.862, 0.8793, 0.9853], ["O", 0.8203, 0.3389, 0.6579], ["O", 0.6611, 0.9343, 0.2788], ["O", 0.2436, 0.819, 0.4287], ["O", 0.7853, 0.6741, 0.4554], ["Hf", 0.9084, 0.3027, 0.5126], ["Ca", 0.6137, 0.7578, 0.3807], ["O", 0.1417, 0.6212, 0.3874], ["Ca", 0.3005, 0.6963, 0.2795], ["O", 0.4462, 0.6711, 0.9602], ["Hf", 0.9181, 0.2811, 0.8273], ["Hf", 0.2247, 0.977, 0.0477], ["O", 0.5193, 0.3305, 0.0409], ["O", 0.5159, 0.8013, 0.5453], ["O", 0.8805, 0.7786, 0.2053], ["O", 0.8039, 0.8725, 0.6134]]}, "run_times": ["r²SCAN and HSE06 on the channel's crystal in our DFT code (4 atoms): 11 s on 16 vCPUs (Intel Xeon).", "melt, quench and vibrations of the glass with PET-MAD, 6 runs (100 atoms): 1,491 to 6,026 s each on 4 vCPUs (AMD EPYC).", "r²SCAN relaxation of the glass in our DFT code, 6 runs (100 atoms): 121 to 696 s each on 16 vCPUs (AMD EPYC).", "levels of the glass in our DFT code, once with HSE06 and twice with dielectric-dependent PBE0, 6 runs (100 atoms): 595 to 1,280 s each on 16 vCPUs (AMD EPYC, Intel Xeon).", "melt and quench of the insulator on the channel with PET-MAD, 10 runs (285 atoms): 694 to 2,800 s each on 16 vCPUs (AMD EPYC, Intel Xeon).", "r²SCAN relaxation of the stack in our DFT code, 10 runs (375 atoms): 449 to 1,456 s each on 16 vCPUs (AMD EPYC, Intel Xeon)."]}